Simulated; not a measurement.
{"formula": "Li3CuAl2O6", "space_group": "C2/m", "property": "altermagnetism and spin splitting", "method": {"name": "r²SCAN", "program": "dft", "known_error": "Its classing of a given order agreed with a second analysis for all 137 antiferromagnets in our tests, so it is as sure as the calculated order and structure."}, "notes": ["The remaining notes are on the crystal's structure and ground state.", "r²SCAN can choose the wrong magnetic order, or give one to a crystal that really has none."], "caution": "The crystal's structure or ground state is in some doubt; see the notes after the results.", "structure": {"cell": {"a": 4.894, "b": 8.477, "c": 5.012, "beta": 109.03}, "sites": [["Li", "2a", 0, 0, 0], ["Li", "4g", 0, 0.3375, 0], ["Cu", "2d", 0, 0.5, 0.5], ["Al", "4h", 0, 0.1669, 0.5], ["O", "4i", 0.2283, 0, 0.7202], ["O", "8j", 0.2459, 0.3276, 0.7192]], "relaxed_in": "r²SCAN", "starting_structure": "a calculated one, made by putting other elements into a structure from the Materials Project or the Crystallography Open Database and relaxing it with the learned potential PET-OMat"}, "values": {"is_altermagnet": false, "largest_spin_moment_within_a_sphere_μB": 1.01}, "ground_state": {"method": "r²SCAN", "program": "dft", "energy_above_hull_meV_per_atom": 11, "magnetic_order": "antiferromagnetic"}, "notes_on_the_results": {"notes": ["In the calculated order, spins are parallel out to 4.89 Å, and opposed in all of the Cu–Cu pairs at 5.01 Å and in all at 5.75 Å. The real crystal's pattern can be another.", "It isn't an altermagnet, since a translation takes one spin's atoms to the other's, which makes the two spins' bands the same at every k-point. None of the orders that were searched is one.", "The remaining notes are on the crystal's structure and ground state.", "Without a U, the gap in r²SCAN of a compound with moments on an open d shell can be several times too narrow."]}}